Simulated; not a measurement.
{"title": "Selective deposition: binding and first reactions of BuSH [butanethiol] on β-Si₃N₄(0001) with 6.0 Cl and 6.0 NH per nm²", "notation": "A star marks what is bound to the surface.", "series": [{"series": "Selective deposition: BuSH [butanethiol] on each surface", "what_changes": "the surface"}, {"series": "Selective deposition: each inhibitor on β-Si₃N₄(0001) with 6.0 Cl and 6.0 NH per nm²", "what_changes": "the inhibitor"}], "method": {"slab": "The slab was cut from the bulk crystal, with five atomic planes. Its lowest layers are held at the bulk's places, and their cut bonds are capped with H. Its top was annealed with the learned potential PET-MAD-S 1.6, and r²SCAN+rVV10 then chose among several forms. For this record DFT relaxed all but the 60 held atoms of the slab's 141 (Si₄₅N₆₀H₂₇Cl₉), in a periodic cell of 13.16 by 13.16 Å at 120° (1.50 nm²) that is 30 Å high.", "dft": "Plane-wave PAW DFT, with a cutoff of 510 eV (around which the plane waves fade out), the Γ point alone, Gaussian smearing of 0.01 eV and a dipole correction. Each gas is one molecule in a box, at the same cutoff. Structures were converged on r²SCAN+rVV10's own forces, to 0.03 eV/Å unless a doubt says otherwise, by our optimiser, in which a learned potential only chooses the next point. Each energy is then a single point with a search for lower electronic states, magnetic ones included. The values in HSE06-D3(BJ), optB88-vdW, rev-vdW-DF2 and ωB97M-V are such single points on r²SCAN+rVV10's structures, and not those methods' own minima or saddles.", "search_for_poses": "Poses of the whole molecule were proposed by the learned potential PET-MAD-S 1.6.0 and another learned potential, from 240 starts and by brief heating. DFT relaxed 7 of the lowest. The bound state is the lowest that stayed whole, of those and of the reactions' own starts, and a lower one may exist.", "search_for_reactions": "The sorts of reaction were chosen by rule, from the molecule's groups and the face's sites. Each was searched with the potential PET-MAD (PET-MAD-S 1.6, learned from r²SCAN without spin), with D3(BJ) added, from many docked starts at a few sites of each kind and from the lowest poses, by climbing from half-made bonds and by driving them. A second search with a learned potential proposed further paths. DFT followed the likeliest paths of the likeliest sorts, going by their tops and by how firmly their products are held. A product is its own path's, and a lower one may lie at another site. A saddle has a negative curvature in DFT, and was followed down on both sides. No barrier was searched for between the gas, the bound state and a path's own start. A lower path, or another reaction altogether, may exist.", "warnings": "The optimiser's points go through the program's interface for dynamics, which can warn of a trajectory's energy whenever the search jumps to an unrelated structure. A real change of electronic state at a given structure shows against its single point, and is then listed as a doubt.", "states": "All of these are r²SCAN+rVV10's, unless a key names another method. An atom's number is its place in the cell, and a bonded neighbour is any atom within about 1.3 times the sum of the covalent radii, which at a saddle can be a mere contact. Energies count from the surface before the step, with any arriving gas far away. An imaginary wavenumber is from DFT's curvature along a direction that the optimiser's model gave, so its size is a lower limit. A slab's gap and edges are those of the whole thin slab at its k-points, surface states and underside included, so they aren't the material's own. Where a molecule has no bound empty level, its LUMO is a state of its box. The dipole is the whole cell's, and is positive where its positive end is on top. Lists of vibrations hold the other atoms still, and so can give a smaller imaginary one. Positions are those of the molecule and the atoms that hold it, with the vacuum along +z."}, "known_errors": ["This method's transition states missed our check against measurements: r²SCAN+rVV10 put 18 of 19, mostly of small molecules on silicon and metals, lower against the gas than experiments do, and was off by 0.38 eV on average (76% of their mean size, or 3.7 decades in a rate at 250 °C), and rev-vdW-DF2 by 0.30 eV (59%). A second check judged r²SCAN+rVV10's mean errors by pass marks that we fixed beforehand. Its measurements are mostly of small molecules, and its desorptions mostly of weakly bound ones, near 200 K. The 55 free-energy barriers to desorption from metals were 22% off, mostly too high, which passes, but is no better than guessing one value for all (rev-vdW-DF2 was 30% off, mostly too low, and misses). Without Au and Ag r²SCAN+rVV10's error is 32%, which would miss. The 31 on bare oxides and graphite were 18% off, which passes (rev-vdW-DF2 was 29% off, and misses). The 20 prefactors of desorption were 1.5 decades off, mostly too high, which only just passes, but is no better than guessing one value for all. The 16 free-energy barriers to a first reaction on metals were 26% off, mostly too low, which misses (rev-vdW-DF2 was 26% off, mostly too low, and misses). The 14 free-energy barriers to a layer's decomposition on metals were 51% off, mostly too high, which misses, and is no better than guessing one value for all (rev-vdW-DF2 was 50% off, and misses). The worst was four times too high, in a perfect layer that left its fragments no free site, and 3 more layers gave no value. The 10 chances that a precursor reacts at a collision were 4.2 decades off, too high in 8, which misses, and is no better than guessing one value for all (rev-vdW-DF2 was 4.0 decades off, too high in 8, and misses). About half of those references are our estimates from the dose that saturates a face, whereas the calculation is for its best site. The 12 chances that H₂ or CH₄ reacts at a collision with a metal were 1.6 decades off, too high in 12, which passes (rev-vdW-DF2 was 1.0 decades off, too high in 10, and passes). The 43 full layers' densities were 27% off, which misses. On metals the outcome was right for 42 of 43 molecules that react on heating, and 18 of 27 that leave whole, which misses. Another 5 of its slowest cases hadn't ended. No rate was checked for a precursor of Mo, Ru or Hf, on a native oxide, or for any precursor on a layer.", "In r²SCAN+rVV10, 39 bound states moved by 0.02 eV on average (1% of the binding), and by 0.2 eV at most. The tops of 34 fastest reactions moved by 0.11 eV (11% of the barrier): four were lower by 0.1 to 0.5 eV, and three were higher, the worst by 0.8 and 1.2 eV. Once a slower reaction's top fell by 0.5 eV, which made it the fastest. Both searches share their potentials and their rules for sites, so they can miss the same path.", "Outside the rates, energies are electronic ones, extrapolated to no smearing, with no zero-point, thermal or entropy terms and no spin–orbit coupling. They hold for this slab and coverage, and the slab's size wasn't varied for this case.", "The face is one ideal slab, without steps, defects or impurities other than any that its description names, and it carries one such molecule in each cell.", "These are calculated steps on ideal slabs, and no forecast of whether or where a film grows, even where the methods agree. A rule that we built on such steps called 22 of 50 published cases of selective deposition rightly (44%), where always saying “no selectivity” gets 25."], "binding": {"value": {"quantity": "adsorption energy, which is negative where it binds. With its sign turned it's the barrier to desorption, if none lies in the way of adsorption", "eV": {"r²SCAN+rVV10": -0.37, "HSE06-D3(BJ)": -0.43, "optB88-vdW": -0.49, "rev-vdW-DF2": -0.35, "ωB97M-V": -0.42}, "agreement": "The slab's 5 methods with dispersion agree on the sign, and span 0.14 eV, or 38% of r²SCAN+rVV10's value."}, "relaxed_poses_above_the_lowest_in_r²SCAN+rVV10_eV": "0.00, 0.00, 0.00, 0.01, 0.01, 0.02, 0.04. These are the relaxations' own energies, before any search for a lower magnetic state.", "held_by": "no bond or hydrogen bond, going by distances", "shortest_distances_Å": {"its H to the face's Cl": 2.8}, "states": {"the surface alone": {"bonded_neighbours_Å": {"Cl133": "Si85 2.07"}, "bader_charges_e": {"Cl133": -0.79}, "gap_eV": {"r²SCAN+rVV10": 4.64, "HSE06-D3(BJ)": 5.04}, "band_edges_from_the_vacuum_eV": {"r²SCAN+rVV10": {"highest_filled": -6.46, "lowest_empty": -1.82}, "HSE06-D3(BJ)": {"highest_filled": -7.08, "lowest_empty": -2.04}}, "dipole_e_Å": -1.1}, "the free molecule": {"bonded_neighbours_Å": {"S146": "H156 1.34, C145 1.82", "H153": "C144 1.10", "H155": "C145 1.09"}, "bader_charges_e": {"S146": 0.0, "H153": -0.02, "H155": 0.01}, "homo_lumo_gap_eV": {"r²SCAN+rVV10": 5.37, "HSE06-D3(BJ)": 5.76}}, "the bound molecule": {"bonded_neighbours_Å": {"Cl133": "Si85 2.07", "S146": "H156 1.34, C145 1.82", "H153": "C144 1.10", "H155": "C145 1.09"}, "bader_charges_e": {"Cl133": -0.79, "S146": -0.01, "H153": -0.02, "H155": 0.02, "sum over the atoms from the gas": 0.0}, "gap_eV": {"r²SCAN+rVV10": 3.91, "HSE06-D3(BJ)": 4.27}, "dipole_e_Å": -1.19}}, "vibrations": {"method": "r²SCAN+rVV10, harmonic, with imaginary wavenumbers written as negative", "moving_atoms": "C4H10S", "zero_point_energy_less_the_reactants_eV": 0.02, "wavenumbers_per_cm": [3096, 3087, 3081, 3051, 3034, 3026, 3013, 3009, 2997, 2667, 1502, 1493, 1488, 1477, 1464, 1399, 1374, 1326, 1324, 1305, 1249, 1231, 1134, 1110, 1063, 1023, 955, 903, 853, 768, 739, 702, 396, 336, 262, 250, 180, 145, 137, 83, 51, 50, 28, 21, 18]}, "positions_Å": "Si85 1.54 2.23 12.98; Cl133 2.08 1.35 14.78; C142 3.70 -1.13 18.17; C143 2.23 -0.96 17.80; C144 1.71 0.45 18.08; C145 0.27 0.63 17.63; S146 -0.34 2.34 17.78; H147 4.32 -0.44 17.59; H148 3.87 -0.90 19.23; H149 4.05 -2.14 17.98; H150 1.62 -1.69 18.35; H151 2.09 -1.19 16.74; H152 1.80 0.68 19.15; H153 2.35 1.17 17.56; H154 -0.41 0.04 18.26; H155 0.14 0.29 16.60; H156 0.57 2.89 16.95"}, "reactions": [{"sort": "condensation of its S–H with the face's Cl", "equation": "Cl* + BuSH → SBu* + HCl", "reacting_bonds": {"where_the_path's_search_began": "in place of a Cl atom bonded to one Si", "bonds_to_form": ["H156–Cl135", "S146–Si87"], "bonds_to_break": ["Cl135–Si87", "H156–S146"]}, "outcome": "One saddle was found on the path.", "values": [{"quantity": "barrier, from the bound molecule to the highest saddle", "eV": {"r²SCAN+rVV10": 1.91, "HSE06-D3(BJ)": 1.99, "optB88-vdW": 1.82, "rev-vdW-DF2": 1.79, "ωB97M-V": 2.07}, "agreement": "The slab's 5 methods with dispersion span 0.28 eV, or 15% of r²SCAN+rVV10's value."}, {"quantity": "energy of the highest saddle, from the reactants apart", "eV": {"r²SCAN+rVV10": 1.54, "HSE06-D3(BJ)": 1.55, "optB88-vdW": 1.32, "rev-vdW-DF2": 1.44, "ωB97M-V": 1.65}, "agreement": "The slab's 5 methods with dispersion agree on the sign, and span 0.33 eV, or 21% of r²SCAN+rVV10's value."}, {"quantity": "reaction energy with all the products on the surface, from the reactants apart", "eV": {"r²SCAN+rVV10": 0.03, "HSE06-D3(BJ)": -0.09, "optB88-vdW": -0.11, "rev-vdW-DF2": 0.0, "ωB97M-V": 0.0}, "agreement": "The slab's 5 methods with dispersion lie on both sides of zero, and span 0.14 eV."}, {"quantity": "reaction energy with the by-product in the gas, from the reactants apart", "eV": {"r²SCAN+rVV10": 0.26, "HSE06-D3(BJ)": 0.15, "optB88-vdW": 0.15, "rev-vdW-DF2": 0.22, "ωB97M-V": 0.21}, "agreement": "The slab's 5 methods with dispersion agree on the sign, and span 0.11 eV, or 42% of r²SCAN+rVV10's value."}, {"quantity": "desorption energy of the by-product, which includes the surface's relaxation afterwards, with no barrier searched for", "eV": {"r²SCAN+rVV10": 0.23, "HSE06-D3(BJ)": 0.24, "optB88-vdW": 0.27, "rev-vdW-DF2": 0.21, "ωB97M-V": 0.21}, "agreement": "The slab's 5 methods with dispersion agree on the sign, and span 0.06 eV, or 26% of r²SCAN+rVV10's value."}], "states": [{"state": "the path's start", "is": "a minimum", "energy_eV": -0.33, "lengths_Å": {"H156–Cl135": 3.07, "S146–Si87": 4.98, "Cl135–Si87": 2.07, "H156–S146": 1.34}, "bonded_neighbours_Å": {"Si87": "N98 1.69, N96 1.71, N81 1.73, Cl135 2.07", "Cl135": "Si87 2.07", "S146": "H156 1.34, C145 1.82", "H156": "S146 1.34"}, "bader_charges_e": {"Si87": 3.18, "Cl135": -0.79, "S146": -0.01, "H156": -0.04, "sum over the atoms from the gas": 0.0}, "gap_eV": {"r²SCAN+rVV10": 3.96, "HSE06-D3(BJ)": 4.32}, "dipole_e_Å": -1.1}, {"state": "the saddle", "is": "a saddle", "energy_eV": 1.54, "lengths_Å": {"H156–Cl135": 2.5, "S146–Si87": 2.57, "Cl135–Si87": 3.03, "H156–S146": 1.35}, "angles_deg": {"Si87–Cl135–H156": 66, "S146–H156–Cl135": 103, "Cl135–Si87–S146": 66, "H156–S146–Si87": 97}, "imaginary_wavenumber_per_cm": 103, "bonded_neighbours_Å": {"Si87": "N98 1.69, N96 1.71, N81 1.75, S146 2.57", "Cl135": "none", "S146": "H156 1.35, C145 1.81, Si87 2.57", "H156": "S146 1.35"}, "bader_charges_e": {"Si87": 2.93, "Cl135": -0.69, "S146": -0.06, "H156": 0.05}, "gap_eV": {"r²SCAN+rVV10": 2.95, "HSE06-D3(BJ)": 3.84}, "dipole_e_Å": -0.73}, {"state": "the path's end", "is": "a minimum", "energy_eV": 0.03, "lengths_Å": {"H156–Cl135": 1.29, "S146–Si87": 2.15, "Cl135–Si87": 5.61, "H156–S146": 2.41}, "bonded_neighbours_Å": {"Si87": "N98 1.70, N96 1.73, N81 1.74, S146 2.15", "Cl135": "H156 1.29", "S146": "C145 1.84, Si87 2.15", "H156": "Cl135 1.29"}, "bader_charges_e": {"Si87": 3.12, "Cl135": -0.33, "S146": -0.8, "H156": 0.31}, "gap_eV": {"r²SCAN+rVV10": 4.62, "HSE06-D3(BJ)": 5.01}, "dipole_e_Å": -1.02}, {"state": "the surface after the step", "is": "a minimum", "lengths_Å": {"S146–Si87": 2.15}, "bonded_neighbours_Å": {"Si87": "N98 1.70, N96 1.73, N81 1.74, S146 2.15", "S146": "C145 1.84, Si87 2.15"}, "bader_charges_e": {"Si87": 3.12, "S146": -0.8}, "gap_eV": {"r²SCAN+rVV10": 4.6, "HSE06-D3(BJ)": 4.97}, "band_edges_from_the_vacuum_eV": {"r²SCAN+rVV10": {"highest_filled": -6.09, "lowest_empty": -1.49}, "HSE06-D3(BJ)": {"highest_filled": -6.69, "lowest_empty": -1.72}}, "dipole_e_Å": -0.84}, {"state": "the leaving gas", "is": "a molecule of HCl", "lengths_Å": {"H156–Cl135": 1.28}, "bonded_neighbours_Å": {"Cl135": "H156 1.28", "H156": "Cl135 1.28"}, "bader_charges_e": {"Cl135": -0.29, "H156": 0.29}, "homo_lumo_gap_eV": {"r²SCAN+rVV10": 7.77, "HSE06-D3(BJ)": 8.29}}], "vibrations_at_its_top": {"method": "r²SCAN+rVV10, harmonic, with imaginary wavenumbers written as negative", "moving_atoms": "C4H12ClSSi", "zero_point_energy_less_the_reactants_eV": 0.04, "wavenumbers_per_cm": [3148, 3139, 3100, 3099, 3096, 3068, 3057, 3046, 3023, 3011, 3005, 2640, 1501, 1493, 1479, 1477, 1437, 1407, 1368, 1366, 1319, 1298, 1260, 1217, 1182, 1137, 1132, 1100, 1071, 982, 953, 882, 862, 786, 725, 709, 656, 634, 610, 573, 517, 442, 382, 318, 283, 250, 243, 221, 180, 150, 128, 116, 97, 62, 39, 29, -97]}, "positions_Å": {"the saddle": "N81 8.54 5.19 11.62; Si87 8.08 6.02 13.10; N96 8.79 7.57 13.16; N98 6.41 6.20 12.90; Cl135 10.02 4.49 14.86; C142 11.38 6.38 18.09; C143 10.01 6.51 18.74; C144 8.88 5.91 17.90; C145 8.67 6.68 16.61; S146 7.38 5.93 15.57; H147 11.60 5.34 17.85; H148 11.46 6.95 17.16; H149 12.16 6.74 18.76; H150 9.79 7.56 18.95; H151 10.01 6.00 19.71; H152 9.14 4.87 17.65; H153 7.95 5.89 18.47; H154 9.58 6.72 16.01; H155 8.32 7.70 16.79; H156 7.70 4.64 15.79", "the surface after the step": "N81 8.55 5.18 11.56; Si87 8.11 5.98 13.04; N96 8.77 7.58 13.11; N98 6.43 6.21 12.92; C142 8.68 7.18 19.06; C143 7.52 7.31 18.09; C144 7.48 6.22 17.01; C145 8.70 6.26 16.11; S146 8.66 4.94 14.83; H147 8.70 6.19 19.52; H148 9.64 7.34 18.57; H149 8.60 7.92 19.86; H150 7.55 8.29 17.60; H151 6.58 7.27 18.64; H152 7.41 5.23 17.48; H153 6.58 6.34 16.40; H154 9.62 6.08 16.66; H155 8.79 7.23 15.62"}}], "other_sorts_that_were_searched": [{"sort": "scission of its S–H bond", "equation": "BuSH → SBu* + H*, by S–H scission", "outcome": "The potential ranked it behind those above, so DFT didn't follow it."}], "rates": {"about": "Rates are by transition-state theory, from each named method's energies on r²SCAN+rVV10's structures, with a value for each temperature. The spread is the range of the methods' logarithms. rev-vdW-DF2 and optB88-vdW are close kin, so their agreement shows little. Gases are ideal, with their translation, rigid rotation, symmetry number and spin. Calculated vibrations are r²SCAN+rVV10's harmonic ones, of the whole molecule and of the surface's light atoms that it engages. A small imaginary one counts as real, and any under 50 cm⁻¹ is raised to that. Every site is taken to cover 0.2 nm², to match the calculated one, to ignore its neighbours and to trap each molecule that strikes it while it's empty. Desorption follows from that by detailed balance. “At once” marks a constant over kT/h, about 10¹³ s⁻¹, where this theory fails and no spread is given. A reaction's rate is how fast an unreacted site is converted for good, if that were its only reaction. A product can fall back until its by-product leaves, or until a further step uses it up, which is assumed to take a second. Only the time that a site spends unreacted is counted, so a rate can exceed that step's. The rate includes the wait for a molecule, so it can't exceed the collisions, and methods that all reach that limit may still differ on the barrier. Tunnelling, other conformers and a weakly bound molecule's free gliding are left out, so the spread isn't the whole error. These are single steps on an ideal face, and not rates of growth.", "celsius": [150, 250, 350, 450], "gas_pressure_Pa": 10, "log10_collisions_with_a_site_per_second": [4.4, 4.4, 4.3, 4.3], "the_whole_molecule": {"vibrations": "calculated", "entropy_of_adsorption_J_per_mol_K_at_250_C_and_1_bar": -159, "desorption": {"log10_rate_constant_per_second": {"r²SCAN+rVV10": ["at once", "at once", "at once", "at once"], "rev-vdW-DF2": ["at once", "at once", "at once", "at once"], "optB88-vdW": [11.9, 12.8, "at once", "at once"], "HSE06-D3(BJ)": [12.6, "at once", "at once", "at once"], "ωB97M-V": [12.7, "at once", "at once", "at once"]}}, "log10_share_of_sites_taken_if_it_did_not_react": {"r²SCAN+rVV10": [-8.9, -9.6, -10.0, -10.3], "rev-vdW-DF2": [-9.2, -9.8, -10.2, -10.4], "optB88-vdW": [-7.5, -8.4, -9.0, -9.4], "HSE06-D3(BJ)": [-8.2, -9.0, -9.5, -9.9], "ωB97M-V": [-8.3, -9.1, -9.6, -9.9], "spread": [1.7, 1.4, 1.2, 1.0]}}, "reactions": [{"equation": "Cl* + BuSH → SBu* + HCl", "vibrations": "calculated", "over_its_transition_state_from_the_bound_molecule": {"log10_prefactor_per_second_at_250_C": 10.8, "arrhenius_activation_energy_eV_at_250_C": {"r²SCAN+rVV10": 1.9, "rev-vdW-DF2": 1.77, "optB88-vdW": 1.8, "HSE06-D3(BJ)": 1.97, "ωB97M-V": 2.06}, "log10_rate_constant_per_second": {"r²SCAN+rVV10": [-11.8, -7.4, -4.5, -2.4], "rev-vdW-DF2": [-10.3, -6.2, -3.5, -1.5], "optB88-vdW": [-10.6, -6.5, -3.7, -1.7], "HSE06-D3(BJ)": [-12.6, -8.1, -5.1, -2.9], "ωB97M-V": [-13.6, -9.0, -5.8, -3.5], "spread": [3.3, 2.8, 2.3, 2.0]}}, "log10_reverse_rate_constant_per_second": {"r²SCAN+rVV10": [-7.4, -4.0, -1.7, 0.0], "rev-vdW-DF2": [-6.5, -3.3, -1.1, 0.5], "optB88-vdW": [-6.5, -3.3, -1.1, 0.5], "HSE06-D3(BJ)": [-9.0, -5.2, -2.7, -0.9], "ωB97M-V": [-9.0, -5.3, -2.7, -0.9], "spread": [2.5, 2.0, 1.6, 1.4]}, "desorption_of_its_by_product": {"log10_prefactor_per_second_at_250_C": 14.2, "arrhenius_activation_energy_eV_at_250_C": {"r²SCAN+rVV10": 0.15, "rev-vdW-DF2": 0.13, "optB88-vdW": 0.18, "HSE06-D3(BJ)": 0.16, "ωB97M-V": 0.13}, "log10_rate_constant_per_second": {"r²SCAN+rVV10": [12.4, 12.8, 13.0, 13.1], "rev-vdW-DF2": [12.6, 12.9, "at once", "at once"], "optB88-vdW": [12.0, 12.4, 12.7, 12.9], "HSE06-D3(BJ)": [12.3, 12.7, 12.9, 13.1], "ωB97M-V": [12.7, 13.0, "at once", "at once"], "spread": [0.7, 0.6, null, null]}}, "log10_chance_that_a_colliding_molecule_reacts_before_it_leaves": {"r²SCAN+rVV10": [-25.1, -21.4, -18.8, -17.0], "rev-vdW-DF2": [-23.9, -20.4, -18.0, -16.3], "optB88-vdW": [-22.5, -19.3, -17.1, -15.5], "HSE06-D3(BJ)": [-25.2, -21.5, -19.0, -17.1], "ωB97M-V": [-26.3, -22.4, -19.7, -17.7], "spread": [3.8, 3.1, 2.6, 2.2]}, "log10_rate_per_site_per_second": {"r²SCAN+rVV10": [-20.7, -17.0, -14.5, -12.7], "rev-vdW-DF2": [-19.5, -16.0, -13.7, -12.0], "optB88-vdW": [-18.1, -14.9, -12.8, -11.2], "HSE06-D3(BJ)": [-20.8, -17.1, -14.6, -12.8], "ωB97M-V": [-21.9, -18.0, -15.4, -13.4], "spread": [3.8, 3.1, 2.6, 2.2]}}]}, "notes_on_the_results": {"doubts": ["The crystal's own narrow channels run straight through the slab, to its held back. Its lowest empty level lies at its back."]}, "run_times": ["placing of the adsorbate's starts, by geometry alone: 5 s on 4 vCPUs (Intel Xeon).", "relaxations with a learned potential, and not DFT, 2 runs (156 atoms): 2 to 38 s each on one shared H100.", "anneals by molecular dynamics, and relaxations with a learned potential, and not DFT, 2 runs (154 to 156 atoms): 33 to 72 s each on one shared H100.", "search for poses with the learned potential PET-MAD-S 1.6.0 and D3 (156 atoms): 2,411 s on 16 vCPUs (AMD EPYC).", "r²SCAN+rVV10 relaxation, with the learned potential PET-MAD choosing the steps, 12 runs (141 to 156 atoms): 42 to 289 s each on 16 vCPUs (AMD EPYC, Intel Xeon).", "r²SCAN+rVV10 single point, with a search for lower electronic states, 9 runs (141 to 156 atoms): 56 to 97 s each on 16 vCPUs (AMD EPYC, Intel Xeon).", "r²SCAN+rVV10 relaxation of a molecule in the DFT code, with the learned potential PET-MAD choosing the steps, 2 runs (2 to 15 atoms): 24 to 41 s each on 8 vCPUs (AMD EPYC, Intel Xeon).", "r²SCAN+rVV10 single point of a molecule in the DFT code, with a search for lower electronic states, 2 runs (2 to 15 atoms): 36 to 37 s each on 8 vCPUs (AMD EPYC, Intel Xeon).", "search for the step's paths with the learned potential PET-MAD and D3(BJ), 2 runs (156 atoms): 2,914 to 15,347 s each on 16 vCPUs (AMD EPYC).", "first guesses at the step's saddles with the learned potential PET-MAD and D3(BJ), 2 runs (156 atoms): 792 to 813 s each on 16 vCPUs (AMD EPYC).", "searches for saddles and their ends with a learned potential, and not DFT, 6 runs (156 atoms): 38 to 542 s each on one shared H100.", "turning groups about their bonds, with no energies, 2 runs: 4 s each on 4 vCPUs (AMD EPYC).", "checks of the proposed structures with the learned potential PET-MAD and D3(BJ), 2 runs (156 atoms): 93 to 137 s each on 8 vCPUs (AMD EPYC).", "r²SCAN+rVV10 search for saddles and their ends in the DFT code, with the learned potential PET-MAD choosing the steps (156 atoms): 958 s on 32 vCPUs (Intel Xeon).", "rev-vdW-DF2 single point of a molecule in the DFT code, with a search for lower electronic states, 2 runs (2 to 15 atoms): 18 to 29 s each on 8 vCPUs (AMD EPYC).", "optB88-vdW single point of a molecule in the DFT code, with a search for lower electronic states, 2 runs (2 to 15 atoms): 19 to 37 s each on 8 vCPUs (AMD EPYC, Intel Xeon).", "HSE06-D3(BJ) single point of a molecule in the DFT code, with a search for lower electronic states, 2 runs (2 to 15 atoms): 35 to 37 s each on 8 vCPUs (AMD EPYC, Intel Xeon).", "ωB97M-V single point of a molecule in the DFT code, with a search for lower electronic states, 2 runs (2 to 15 atoms): 64 to 89 s each on 8 vCPUs (AMD EPYC).", "rev-vdW-DF2 single point, with a search for lower electronic states, 2 runs (141 to 156 atoms): 47 to 107 s each on 16 vCPUs (AMD EPYC, Intel Xeon).", "optB88-vdW single point, with a search for lower electronic states, 2 runs (141 to 156 atoms): 43 to 45 s each on 16 vCPUs (AMD EPYC).", "HSE06-D3(BJ) single point, with a search for lower electronic states, 2 runs (141 to 156 atoms): 206 to 209 s each on 16 vCPUs (AMD EPYC).", "ωB97M-V single point, with a search for lower electronic states, 2 runs (141 to 156 atoms): 725 to 1,086 s each on 16 vCPUs (AMD EPYC, Intel Xeon).", "rev-vdW-DF2 single points on 4 structures in the DFT code, with a search for lower electronic states (156 atoms): 193 s on 16 vCPUs (AMD EPYC).", "optB88-vdW single points on 4 structures in the DFT code, with a search for lower electronic states (156 atoms): 1,562 s on 16 vCPUs (Intel Xeon).", "HSE06-D3(BJ) single points on 4 structures in the DFT code, with a search for lower electronic states (156 atoms): 1,678 s on 16 vCPUs (Intel Xeon).", "ωB97M-V single points on 4 structures in the DFT code, with a search for lower electronic states (156 atoms): 3,569 s on 16 vCPUs (AMD EPYC).", "r²SCAN+rVV10 force constants by finite differences in the DFT code, 10 runs (141 to 156 atoms): 124 to 1,775 s each on 16 vCPUs (AMD EPYC, Intel Xeon).", "r²SCAN+rVV10 force constants by finite differences in the DFT code, 2 runs (2 to 15 atoms): 69 to 335 s each on 8 vCPUs (AMD EPYC, Intel Xeon)."]}